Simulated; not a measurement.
{"material": "amorphous Ba₀.₇Al₀.₃O₁.₁₅ on GaN", "family": "amorphous insulators on GaN and silicon carbide", "design": {"channel": "GaN", "host": "Ba", "guest": "Al", "share": 0.3, "nitrogen": 0}, "what": "one cell of amorphous Ba₀.₇Al₀.₃O₁.₁₅", "formula": "Al14Ba32O53", "method": "Quenched from the melt with the learned potential PET-MAD, which also gave the vibrations, and relaxed with its cell in r²SCAN (our DFT code). The gap with vibrations is from one snapshot, so its difference from the gap at rest is noisy. A gap is at Γ. It passes over one filled level for every 20 anions, and up to as many empty ones that are spread over fewer than ten atoms. Our DFT code is version 0.2.0, and VASP is version 6.6.1, in our patched build r10. PET-MAD gives forces in two ways, as the gradient of its energy and by a quicker direct prediction, which needn't agree with it. This cell was quenched with the gradient, and the glasses in the method's own check against measurements with the direct forces. The optical permittivity is from r²SCAN in VASP.", "check_against_measurements": {"summary": "Barriers for holes were compared with 18 photoemission values from three groups, mostly of simple oxides on GaN. A change of insulator within one group's values was 0.63 eV off, against 1.03 eV for predicting no change, but among the metal oxides alone it was hardly better than predicting no change. Barriers for electrons failed the same check (1.6 eV off, no better than no change), and oxynitrides, the interface's own dipole and the other properties are unchecked.", "properties": {"barrier for holes": {"bar": "missed, with an error in a change of 0.63 eV, where 0.5 was allowed and predicting no change gives 1.03", "least_change_taken_as_resolved": "0.65 eV"}}, "failed": {"barrier for electrons": "an error in a change of 1.63 eV, against a bar of 0.50 and 1.60 for predicting no change"}}, "known_limit": "Against 12 measured cases on GaN and SiC, ten of this method's conduction edges were within about 0.8 eV, as often high as low. MgO's was about 3 eV too low, and that of an oxide of Al and Ti 1.5 eV too high. So a change in the barrier for electrons between insulators was no better than predicting none.", "caveats": ["By our own rule, a cell is partly crystallised if its cations' strongest Bragg peak is over half a perfect crystal's. Glassy ones have 0.15 to 0.4 of it, and some lie between.", "The hybrid's gaps of these glasses can miss those of real films by about 2 eV either way. Silica's is 9.9 eV against a measured 8.9 (Afanas'ev and Stesmans, 2000), and MgO's barriers on GaN are 2.3 eV for holes and 0.1 for electrons, against a measured 1.2 and 2.8 (Supardan and colleagues, 2019)."], "quench_ps": 13.8, "partly_crystallised": false, "density_g_cm3": 4.688, "optical_permittivity_zz": 3.199, "gap_ev": {"r2scan": 3.077, "hse06": 3.993, "dielectric_dependent_pbe0": 5.236, "dielectric_dependent_pbe0_with_vibrations": 5.252}, "cations": {"Al": {"anions_around": 4.0, "median_bond_angstrom": 1.772}, "Ba": {"anions_around": 5.375, "median_bond_angstrom": 2.679}}, "largest_force_left_ev_angstrom": 0.045, "structure_from_learned_potential": {"lattice_angstrom": [[12.604, 0.0, 0.0], [0.0, 12.604, 0.0], [0.0, 0.0, 12.604]], "sites_fractional": [["Al", 0.8418, 0.6651, 0.383], ["Al", 0.4036, 0.729, 0.8035], ["Al", 0.2156, 0.7144, 0.1191], ["Ba", 0.9807, 0.8308, 0.1065], ["Ba", 0.9752, 0.1599, 0.6064], ["O", 0.9321, 0.1857, 0.0909], ["O", 0.1738, 0.567, 0.8296], ["Al", 0.28, 0.5485, 0.918], ["O", 0.7768, 0.3666, 0.0805], ["O", 0.2695, 0.4136, 0.9555], ["O", 0.4887, 0.7064, 0.3454], ["O", 0.9231, 0.7419, 0.2961], ["O", 0.5108, 0.8124, 0.8507], ["Al", 0.9081, 0.0762, 0.1699], ["Ba", 0.7134, 0.2207, 0.9079], ["O", 0.0268, 0.9293, 0.7956], ["O", 0.6971, 0.7886, 0.725], ["O", 0.9155, 0.3387, 0.4755], ["Ba", 0.0958, 0.376, 0.8102], ["O", 0.2922, 0.8097, 0.7968], ["Ba", 0.0129, 0.2617, 0.3132], ["O", 0.2909, 0.4011, 0.5372], ["Al", 0.9876, 0.4565, 0.5016], ["O", 0.1027, 0.4604, 0.4168], ["Ba", 0.7513, 0.3617, 0.6271], ["O", 0.2799, 0.6174, 0.0417], ["Ba", 0.9545, 0.1014, 0.8835], ["Ba", 0.8479, 0.511, 0.8867], ["O", 0.7795, 0.7511, 0.4731], ["O", 0.7257, 0.0098, 0.4402], ["Ba", 0.7605, 0.9615, 0.6378], ["O", 0.3638, 0.09, 0.0937], ["O", 0.3028, 0.4318, 0.305], ["Ba", 0.3799, 0.2486, 0.9515], ["O", 0.6178, 0.0695, 0.0152], ["Ba", 0.5137, 0.0128, 0.4392], ["Ba", 0.4379, 0.5572, 0.2093], ["Ba", 0.4714, 0.3345, 0.4397], ["O", 0.8292, 0.9868, 0.0951], ["O", 0.7428, 0.533, 0.7289], ["Ba", 0.5273, 0.1282, 0.707], ["O", 0.3607, 0.9034, 0.3657], ["O", 0.9176, 0.5719, 0.4545], ["Ba", 0.3148, 0.8587, 0.5885], ["Ba", 0.1129, 0.6595, 0.362], ["Al", 0.3597, 0.7639, 0.3541], ["Ba", 0.2161, 0.5765, 0.6232], ["O", 0.8968, 0.6905, 0.9715], ["Ba", 0.7383, 0.3997, 0.3332], ["O", 0.6676, 0.5425, 0.9999], ["O", 0.8241, 0.1378, 0.7353], ["Al", 0.7183, 0.099, 0.3334], ["O", 0.0179, 0.4779, 0.6362], ["O", 0.1869, 0.8395, 0.0639], ["O", 0.9532, 0.9543, 0.577], ["O", 0.0964, 0.6483, 0.1574], ["O", 0.6506, 0.0237, 0.2326], ["Ba", 0.2181, 0.0142, 0.8286], ["Ba", 0.8795, 0.6766, 0.6421], ["Ba", 0.6986, 0.7404, 0.9322], ["O", 0.6251, 0.4453, 0.4936], ["O", 0.4701, 0.7155, 0.6763], ["O", 0.3556, 0.148, 0.7886], ["O", 0.5388, 0.9283, 0.6348], ["O", 0.9348, 0.331, 0.927], ["Al", 0.0565, 0.9058, 0.6581], ["Ba", 0.1026, 0.7482, 0.8642], ["Ba", 0.9103, 0.9258, 0.3901], ["Ba", 0.2542, 0.1932, 0.5961], ["O", 0.0916, 0.1839, 0.7639], ["O", 0.985, 0.3964, 0.1527], ["O", 0.3919, 0.5995, 0.8515], ["Ba", 0.6532, 0.7993, 0.2849], ["O", 0.2849, 0.7076, 0.4594], ["O", 0.5659, 0.336, 0.994], ["O", 0.5848, 0.4193, 0.1968], ["O", 0.0232, 0.0098, 0.2131], ["O", 0.1689, 0.9883, 0.6301], ["Ba", 0.5973, 0.6354, 0.524], ["Al", 0.9093, 0.3195, 0.064], ["Al", 0.689, 0.9857, 0.1014], ["Ba", 0.2354, 0.9905, 0.2141], ["O", 0.0769, 0.7664, 0.6444], ["O", 0.6376, 0.8557, 0.0886], ["O", 0.2917, 0.73, 0.2351], ["O", 0.1863, 0.2508, 0.4021], ["O", 0.6128, 0.3011, 0.7584], ["O", 0.7471, 0.6078, 0.2992], ["Al", 0.6457, 0.4227, 0.071], ["Al", 0.2243, 0.3859, 0.4147], ["O", 0.8491, 0.121, 0.29], ["Al", 0.5624, 0.8183, 0.7161], ["Ba", 0.8876, 0.5786, 0.1471], ["Ba", 0.5586, 0.4794, 0.8222], ["Ba", 0.1771, 0.4515, 0.1389], ["Ba", 0.4549, 0.9255, 0.0147], ["Ba", 0.5375, 0.1976, 0.1657], ["O", 0.6332, 0.2075, 0.3507], ["O", 0.4399, 0.1618, 0.5357]]}, "structure_after_r2scan": {"lattice_angstrom": [[12.501, -0.238, -0.16], [-0.238, 12.889, 0.366], [-0.16, 0.366, 12.374]], "sites_fractional": [["Al", 0.8411, 0.6633, 0.3688], ["Al", 0.4022, 0.73, 0.7956], ["Al", 0.2132, 0.7117, 0.1065], ["Ba", 0.9785, 0.8322, 0.0992], ["Ba", 0.9799, 0.2051, 0.618], ["O", 0.9572, 0.1968, 0.1098], ["O", 0.1679, 0.5711, 0.8275], ["Al", 0.2776, 0.5523, 0.9181], ["O", 0.7573, 0.335, 0.0998], ["O", 0.2671, 0.4183, 0.9579], ["O", 0.4822, 0.6941, 0.3408], ["O", 0.9304, 0.7439, 0.2885], ["O", 0.5118, 0.8101, 0.8414], ["Al", 0.9354, 0.0735, 0.1732], ["Ba", 0.7171, 0.2317, 0.9006], ["O", 0.0209, 0.9466, 0.8012], ["O", 0.7003, 0.7906, 0.7192], ["O", 0.9102, 0.353, 0.4727], ["Ba", 0.0865, 0.3861, 0.8218], ["O", 0.2849, 0.7968, 0.7787], ["Ba", 0.0092, 0.263, 0.3284], ["O", 0.3165, 0.4082, 0.5556], ["Al", 0.971, 0.4669, 0.525], ["O", 0.1107, 0.4833, 0.4982], ["Ba", 0.7357, 0.3674, 0.6185], ["O", 0.2845, 0.6169, 0.0423], ["Ba", 0.9626, 0.1074, 0.8943], ["Ba", 0.839, 0.5093, 0.8533], ["O", 0.7725, 0.7404, 0.455], ["O", 0.7366, 0.9877, 0.4391], ["Ba", 0.7767, 0.9753, 0.647], ["O", 0.3786, 0.0867, 0.0969], ["O", 0.2551, 0.4385, 0.3243], ["Ba", 0.3605, 0.2382, 0.9514], ["O", 0.6414, 0.0695, 0.0011], ["Ba", 0.5261, 0.0202, 0.4353], ["Ba", 0.4328, 0.5533, 0.213], ["Ba", 0.4543, 0.3277, 0.4324], ["O", 0.8554, 0.0017, 0.0806], ["O", 0.6988, 0.5363, 0.7065], ["Ba", 0.5385, 0.1187, 0.709], ["O", 0.3812, 0.8953, 0.3588], ["O", 0.9165, 0.5772, 0.4538], ["Ba", 0.3178, 0.8749, 0.5779], ["Ba", 0.1115, 0.6464, 0.3564], ["Al", 0.3612, 0.7597, 0.3505], ["Ba", 0.2662, 0.5818, 0.6286], ["O", 0.8947, 0.6815, 0.9392], ["Ba", 0.7359, 0.3982, 0.3239], ["O", 0.6751, 0.5211, 0.9897], ["O", 0.8212, 0.1508, 0.7427], ["Al", 0.7423, 0.0821, 0.3316], ["O", 0.9452, 0.4661, 0.6651], ["O", 0.1825, 0.8318, 0.0381], ["O", 0.9641, 0.0207, 0.5752], ["O", 0.0927, 0.6422, 0.143], ["O", 0.6774, 0.0171, 0.2214], ["Ba", 0.2235, 0.9756, 0.8536], ["Ba", 0.8577, 0.6832, 0.634], ["Ba", 0.692, 0.7276, 0.929], ["O", 0.6098, 0.4394, 0.4722], ["O", 0.4648, 0.7216, 0.6645], ["O", 0.3895, 0.0907, 0.8313], ["O", 0.5461, 0.9334, 0.6278], ["O", 0.9183, 0.3423, 0.9403], ["Al", 0.0482, 0.9419, 0.6598], ["Ba", 0.0781, 0.7408, 0.8407], ["Ba", 0.9325, 0.9155, 0.4085], ["Ba", 0.2609, 0.1834, 0.6295], ["O", 0.1226, 0.2004, 0.7925], ["O", 0.9646, 0.4026, 0.1696], ["O", 0.3888, 0.5997, 0.8429], ["Ba", 0.6509, 0.806, 0.285], ["O", 0.2803, 0.7133, 0.4603], ["O", 0.5542, 0.3244, 0.9894], ["O", 0.5678, 0.412, 0.1914], ["O", 0.0445, 0.9955, 0.2073], ["O", 0.1815, 0.992, 0.6457], ["Ba", 0.5916, 0.6215, 0.524], ["Al", 0.8981, 0.3182, 0.0799], ["Al", 0.7149, 0.9855, 0.0895], ["Ba", 0.2513, 0.9638, 0.2011], ["O", 0.0206, 0.812, 0.6246], ["O", 0.6681, 0.8565, 0.0761], ["O", 0.2839, 0.7379, 0.229], ["O", 0.1556, 0.2698, 0.4689], ["O", 0.5982, 0.2995, 0.7482], ["O", 0.7494, 0.6068, 0.279], ["Al", 0.636, 0.4078, 0.0683], ["Al", 0.2105, 0.398, 0.4578], ["O", 0.8782, 0.0993, 0.2982], ["Al", 0.5655, 0.8183, 0.7048], ["Ba", 0.8802, 0.5797, 0.1279], ["Ba", 0.539, 0.4651, 0.8179], ["Ba", 0.1623, 0.4517, 0.1348], ["Ba", 0.4778, 0.9539, 0.9814], ["Ba", 0.5603, 0.1845, 0.1609], ["O", 0.6614, 0.1882, 0.3485], ["O", 0.4368, 0.1535, 0.5351]]}, "run_times": ["r²SCAN and HSE06 on the channel's crystal in our DFT code (4 atoms): 11 s on 16 vCPUs (Intel Xeon).", "melt and quench of the insulator on the channel with PET-MAD, 10 runs (278 atoms): 665 to 1,303 s each on 16 vCPUs (AMD EPYC, Intel Xeon).", "r²SCAN relaxation of the stack in our DFT code, 10 runs (368 atoms): 548 to 1,265 s each on 16 vCPUs (AMD EPYC, Intel Xeon).", "melt, quench and vibrations of the glass with PET-MAD, on its energy's gradient, 6 runs (99 atoms): 2,522 to 2,604 s each on 4 vCPUs (AMD EPYC).", "r²SCAN relaxation of the glass in our DFT code, 6 runs (99 atoms): 141 to 354 s each on 16 vCPUs (AMD EPYC, Intel Xeon).", "levels of the glass in our DFT code, once with HSE06 and twice with dielectric-dependent PBE0, 6 runs (99 atoms): 276 to 429 s each on 16 vCPUs (AMD EPYC, Intel Xeon)."]}